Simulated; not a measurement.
{"formula": "SrCa3Mn2O8", "space_group": "P4mm", "property": "band gap", "method": {"name": "HSE06, without phonons or spin–orbit coupling", "program": "dft", "known_error": "In our tests on 44 magnetic insulators of 3d metals, HSE06 missed the measured gap, mostly an edge of absorption, by 0.7 eV on average, and was usually too wide."}, "notes": ["Whether the gap is direct is judged in the zone of the magnetic cell, which is twice as large as the crystal's primitive cell and folds its bands.", "The remaining notes are on the crystal's structure and ground state.", "r²SCAN+U can choose the wrong magnetic order, or give one to a crystal that really has none."], "structure": {"cell": {"a": 3.717, "c": 11.996}, "sites": [["Sr", "1a", 0, 0, 0], ["Ca", "1a", 0, 0, 0.2929], ["Ca", "1b", 0.5, 0.5, 0.4995], ["Ca", "1b", 0.5, 0.5, 0.786], ["Mn", "1a", 0, 0, 0.6413], ["Mn", "1b", 0.5, 0.5, 0.1516], ["O", "1a", 0, 0, 0.4817], ["O", "1a", 0, 0, 0.8003], ["O", "1b", 0.5, 0.5, 0.3108], ["O", "1b", 0.5, 0.5, 0.9857], ["O", "2c", 0.5, 0, 0.1535], ["O", "2c", 0.5, 0, 0.6422]], "relaxed_in": "r²SCAN+U (U = 1.7 eV on Mn)", "starting_structure": "a calculated one from the Materials Project"}, "values": {"band_gap_eV": 2.48, "gap_type": "direct", "least_direct_gap_eV": 2.48, "sizes_of_the_largest_moments_within_atomic_spheres_μB": {"Mn": 2.53}}, "ground_state": {"method": "r²SCAN+U", "program": "dft", "energy_above_hull_meV_per_atom": 14, "band_gap_eV": 1.34, "magnetic_order": "antiferromagnetic"}, "run_times": {"this_property": ["HSE06 single point with band energies (28 atoms, 24 k-points, bands at 7 k-points, spin-polarised): 8.1 min on 16 vCPUs (Intel Xeon)."]}}